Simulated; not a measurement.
{"formula": "GaV3O8", "space_group": "Cm", "property": "surface energy and band edges", "of": {"face": "(0 1 0)", "termination": "GaV3O8, with GaV3O8 at 1.86 Å beneath it as cut"}, "method": {"name": "r²SCAN+U (U = 1 eV on V) on a slab, with HSE06 for the band edges that are marked so", "program": "dft", "known_error": "Magnets with a gap are untested, and on ten faces of other crystals ionisation energies were on average 0.8 eV too low in r²SCAN and 0.4 eV off in HSE06, and up to 1.7 and 1.1 too low. No slab in those tests had a U."}, "notes": ["Those differ slightly, which adds to the error of any difference between the runs, and can by itself fail a check.", "The slab was started in the crystal's magnetic order, and no other was tried at the face.", "The moments are sizes, for each element's outermost atoms, however deep those lie. Each is within a sphere whose radius is about 0.4 of its atom's shortest bond, so a change in that bond at the face changes the value by that alone.", "The cut breaks 8.2 V–O (1.92 to 1.93 Å) and 2.7 Ga–O (1.93 Å) bonds per nm², for the two new faces together.", "The slab is bare and stoichiometric. A learned potential (PET-OMat) chose its cut and starting positions, from which r²SCAN+U relaxed it, with its middle held. A reconstruction may have been missed.", "The remaining notes are on the crystal's structure and ground state.", "r²SCAN+U can choose the wrong magnetic order, or give one to a crystal that really has none.", "A U can give moments to a compound with one d electron that really has none, as it does the metal SrVO₃, and VO₂, whose ions really pair."], "caution": "Some of these results are doubtful; see the notes after them.", "structure": {"cell": {"a": 11.843, "b": 3.723, "c": 6.477, "beta": 106.95}, "sites": [["Ga", "2a", 0, 0, 0], ["V", "2a", 0.0914, 0, 0.5696], ["V", "2a", 0.3017, 0, 0.0346], ["V", "2a", 0.3971, 0, 0.6141], ["O", "2a", 0.0618, 0, 0.3034], ["O", "2a", 0.1511, 0, 0.9446], ["O", "2a", 0.2566, 0, 0.6487], ["O", "2a", 0.3377, 0, 0.3016], ["O", "2a", 0.4578, 0, 0.9492], ["O", "2a", 0.5629, 0, 0.6119], ["O", "2a", 0.8309, 0, 1.0017], ["O", "2a", 0.9412, 0, 0.6532]], "relaxed_in": "r²SCAN+U (U = 1 eV on V)", "starting_structure": "a calculated one from the Alexandria database", "slab": {"atoms": 108, "thickness_A": 16.8, "surface_cell": {"a": 6.48, "b": 11.73, "gamma": 104.9}}}, "values": {"surface_energy_J_per_m2": 0.79, "ionisation_energy_eV": 5.68, "electron_affinity_eV": 5.02, "ionisation_energy_hse06_eV": 6.49, "electron_affinity_hse06_eV": 4.69, "gap_at_face_eV": 0.66, "tensile_surface_stress_averaged_over_directions_N_per_m": 1.7, "outer_atoms_move_out_from_slab_middle_A": {"O": {"least": -0.15, "greatest": 0.32}, "Ga": -0.17, "V": -0.09}, "moment_within_spheres_of_topmost_atoms_μB": {"V": 0.75}, "their_moment_within_spheres_in_the_crystal_μB": {"V": {"least": 0.13, "greatest": 0.86}}}, "ground_state": {"method": "r²SCAN+U", "program": "dft", "energy_above_hull_meV_per_atom": 32, "magnetic_order": "ferromagnetic", "kind_of_order_is_decided_in_this_method": false}, "notes_on_the_results": {"notes": ["In HSE06 the crystal and the slab may have their open shells in different states, so its band edges are less sure.", "The surface stress isn't converged with thickness: a thinner slab gives 2.0 N/m.", "In the slab's middle, the orbitals that have a U started from the crystal's own filling. Near its faces they went on from a thinner slab's, which had started from that too. The free atoms were slightly shaken. Some or all of the outer V ions ended in another filling than the crystal's. The outer ions' other fillings weren't searched, and one may lie lower.", "The remaining notes are on the crystal's structure and ground state.", "Another structure of this formula, one from Alexandria in space group Cm too, with much the same sites, lies 5 meV per atom below the crystal.", "The magnetic order is undecided, since the lowest states are too close to rank with confidence."]}, "run_times": {"this_property": ["The learned potential PET-OMat, first guess at the structure, which DFT may not use (12 atoms): 8 s on 4 vCPUs (Intel Xeon).", "The learned potential PET-OMat, screening and relaxations of candidate slabs, 4 runs (at most 96 atoms): from 90 s (1 face) to 6.8 min (14 faces) on 16 vCPUs, summing to 15 min.", "r²SCAN+U single point, 24 runs (spin-polarised): from 18 s (12 atoms, 384 k-points) to 15 min (120 atoms, 15 k-points, cell with vacuum) on 16 vCPUs, summing to 57 min.", "r²SCAN+U single point (120 atoms, 45 k-points, spin-polarised, cell with vacuum): 8.8 min on 32 vCPUs (AMD EPYC).", "r²SCAN+U relaxation in a fixed cell, 12 runs (spin-polarised): from 37 s (12 atoms, 240 k-points, 7 steps) to 19 min (72 atoms, 12 k-points, cell with vacuum, 22 steps) on 16 vCPUs (AMD EPYC), summing to 68 min.", "r²SCAN+U relaxation in a fixed cell (120 atoms, 18 k-points, spin-polarised, cell with vacuum, 6 steps): 9.2 min on 32 vCPUs (AMD EPYC).", "r²SCAN+U single point with band energies, 4 runs (spin-polarised): from 10 s (12 atoms, 196 k-points, bands at 1 k-point) to 6.3 min (72 atoms, 20 k-points, bands at 20 k-points, cell with vacuum) on 16 vCPUs (AMD EPYC), summing to 15 min.", "r²SCAN+U single point with band energies (12 atoms, 72 k-points, bands at 1 k-point, spin-polarised): 15 s on 4 vCPUs (AMD EPYC).", "r²SCAN+U single point with band energies (120 atoms, 45 k-points, bands at 17 k-points, spin-polarised, cell with vacuum): 23 min on 32 vCPUs (Intel Xeon).", "HSE06 single point with band energies (12 atoms, 72 k-points, bands at 5 k-points, spin-polarised): 51 s on 16 vCPUs (AMD EPYC).", "HSE06 single point, 2 runs (72 atoms, spin-polarised, cell with vacuum): 87 min (6 k-points) and 3.9 h (8 k-points) on 32 vCPUs.", "HSE06 single point, 2 runs (9 k-points, spin-polarised, cell with vacuum): 26 min (36 atoms) and 70 min (48 atoms) on 16 vCPUs (AMD EPYC).", "r²SCAN+U single point, 3 runs (spin-polarised, cell with vacuum): from 32 min (60 atoms, 81 k-points) to 1.8 h (120 atoms, 45 k-points) on 32 vCPUs, summing to 3.2 h.", "r²SCAN+U single point (72 atoms, 20 k-points, spin-polarised, cell with vacuum): 26 min on 16 vCPUs (AMD EPYC).", "Together these used 369 vCPU-hours.", "These runs were for 5 cuts of its faces together."]}}